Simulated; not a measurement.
{"formula": "LiPbCeBr6", "space_group": "P-31c", "property": "relaxed structure and formation energy", "method": {"name": "r²SCAN+U (U = 1 eV on Ce)", "program": "dft", "known_error": "On oxides and halides of Ce and uranium in our tests, it missed measured formation enthalpies by 0.04 eV per atom on average."}, "notes": ["A learned potential took the relaxation's first steps, and DFT finished it. No distortion of lower symmetry was looked for, except any that an order of spins or orbitals brings, so the crystal may be unstable against one.", "The values with spin–orbit coupling rest on a further run, with no atom moved and the spins started along c. All the others leave it out. Without spin–orbit coupling, the formation energy of a compound of Pb or Bi is probably too low.", "The hull is built from a list of measured and predicted phases of these elements, in the same method. Most of those were relaxed by a learned potential and then loosely by DFT, which in a few left the potential's cell as it was.", "The energies of the metals with a U, and of O₂, F₂ and Cl₂, each have a shift that is fitted to measured formation enthalpies.", "The formation energy is relative to bcc Li, fcc Pb, Ce's fitted energy and solid Br₂.", "Our list of phases has no other structure of this formula, so none was compared.", "The electrons with a U may settle in several states, and this is the lowest that a search found in this cell. The moment on Ce is the spin alone, without the orbital moment, which opposes the spin and is usually larger.", "The formation energy isn't corrected for spin–orbit coupling.", "In our tests on UO₂, CeO₂ and CeF₃, the gap in r²SCAN+U was about 1 to 3 eV too narrow (against the measured gaps in Chen and Kaltsoyannis, J. Phys. Chem. C 126, 11426, 2022; Lukens et al., Chemical Science, 2023; and Itoh et al., Journal of Luminescence, 2009).", "With spin–orbit coupling a gap in r²SCAN+U is usually too narrow, so it needn't be nearer the real one than the gap without.", "r²SCAN+U can choose the wrong magnetic order, or give one to a crystal that really has none."], "caution": "Some of these results are doubtful; see the notes after them.", "structure": {"cell": {"a": 7.216, "c": 13.245}, "sites": [["Li", "2c", "1/3", "2/3", 0.25], ["Pb", "2b", 0, 0, 0], ["Ce", "2d", "2/3", "1/3", 0.25], ["Br", "12i", 0.0163, 0.3581, 0.1285]], "relaxed_in": "r²SCAN+U (U = 1 eV on Ce)", "before_relaxation": {"source": "a calculated one from the Alexandria database", "space_group": "P-31c", "cell": {"a": 7.259, "c": 13.356}, "sites": [["Li", "2c", "1/3", "2/3", 0.25], ["Pb", "2b", 0, 0, 0], ["Ce", "2d", "2/3", "1/3", 0.25], ["Br", "12i", 0.0146, 0.3577, 0.1294]]}}, "values": {"formation_energy_eV_per_atom": -1.71, "energy_above_hull_meV_per_atom": 32, "band_gap_eV": 2.11, "gap_is_direct": true, "least_direct_gap_eV": 2.11, "density_g_per_cm3": 4.63, "volume_Å3_per_atom": 33.19, "magnetic_order": "ferromagnetic", "kind_of_order_is_decided_in_this_method": false, "net_moment_μB_per_formula_unit": 1.0, "band_gap_with_spin_orbit_eV": 1.97, "dimensions_of_bonding": 3, "is_polar": false, "nearest_neighbours_Å": {"Li–Br": 2.77, "Ce–Br": 2.92, "Pb–Br": 3.05}, "neighbours": {"Li": "6 Br at 2.77 Å [LiBr₆ octahedron]", "Pb": "6 Br at 3.05 Å [PbBr₆ octahedron]", "Ce": "6 Br at 2.92 Å [CeBr₆ octahedron, angles 83 to 93°]", "Br": "1 Li at 2.77 Å, 1 Ce at 2.92 Å and 1 Pb at 3.05 Å"}, "lowest_mixture_of_other_formulas": [{"formula": "CeBr3", "space_group": "P6_3/m", "share_of_atoms": 0.444, "formation_energy_eV_per_atom": -2.246, "structure_is_from": "the Materials Project"}, {"formula": "PbBr2", "space_group": "C2/c", "share_of_atoms": 0.333, "formation_energy_eV_per_atom": -1.07, "structure_is_from": "our own calculations"}, {"formula": "LiBr", "space_group": "P6_3mc", "share_of_atoms": 0.222, "formation_energy_eV_per_atom": -1.743, "structure_is_from": "the Materials Project"}], "energy_above_that_mixture_meV_per_atom": 32}, "notes_on_the_results": {"notes": ["Through its 6 Br, Li shares edges with 3 Ce, and corners with 6 Pb. Through its 6 Br, Pb shares corners with 6 Li and 6 Ce. Through its 6 Br, Ce shares edges with 3 Li, and corners with 6 Pb.", "The PbBr₂ in the mixture lies 8 meV per atom below a measured form, which is in space group Pnma (COD 9009196).", "The LiBr in the mixture lies 7 meV per atom below its usual form, which is in space group Fm-3m (COD 9008664).", "The magnetic order is undecided, since the lowest states are too close to rank with confidence. The spins lie 7.2 Å or more apart and hardly couple, so they would be paramagnetic at all but the lowest temperatures.", "Occupations of the f shells' natural orbitals, out of 1 for each spin, with U = 1 eV on Ce: Ce, majority 1.00, 0.04, 0.03 × 2, 0.01 × 3 and minority 0.02 × 3, 0.01 × 3, 0.00.", "The band gap is direct, at M. Both edges of the gap belong to the majority spin."]}, "run_times": {"relaxation_and_ground_state": ["The learned potential PET-MAD, first guess at the structure, which DFT may not use (18 atoms): 9 s on 4 vCPUs (AMD EPYC).", "r²SCAN+U single point, 8 runs (18 atoms): from 29 s (12 k-points, spin-polarised, light settings) to 2.5 min (32 k-points, spin-polarised) on 4 vCPUs (Intel Xeon), summing to 7.7 min.", "r²SCAN+U single point, 6 runs (spin-polarised): from 20 s (36 atoms, 6 k-points, light settings) to 50 s (18 atoms, 75 k-points) on 16 vCPUs (Intel Xeon), summing to 3.5 min.", "r²SCAN+U search for the lowest filling of the orbitals, 2 runs (18 atoms, 2×2×2 k-mesh, spin-polarised, light settings): 31 to 35 s each on 4 vCPUs (Intel Xeon).", "r²SCAN+U relaxation (18 atoms, 32 k-points, spin-polarised, 4 steps): 97 s on 16 vCPUs (Intel Xeon).", "r²SCAN+U single point with band energies, 2 runs (18 atoms, 75 k-points, spin-polarised): 15 s (bands at 9 k-points) and 51 s (bands at 26 k-points) on 16 vCPUs.", "r²SCAN+U single point with band energies (18 atoms, 12 k-points, bands at 8 k-points, spin-polarised): 2.0 min on 4 vCPUs (Intel Xeon).", "r²SCAN+U+SOC single point with band energies, 2 runs (18 atoms, 12 k-points): 64 s (bands at 8 k-points) and 19 min (with a search for the band edges over many further k-points) on 16 vCPUs.", "Together these used 7.8 vCPU-hours."]}}